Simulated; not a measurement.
{"formula": "La6UO12", "space_group": "R-3", "property": "refractive index and optical absorption", "method": {"name": "r²SCAN by independent particles, moved to HSE06's gap, without excitons, local fields, phonons or spin–orbit coupling", "program": "dft", "known_error": "In our tests on 54 crystals with direct gaps over 1.2 eV, it missed the refractive index measured below the gap by 3% on average, while Abbe numbers were about a quarter too high, and absorption near the edge was often only half the measured."}, "notes": ["The onsets share the error of HSE06's gap. In our three tests on gaps that end in an empty f level, HSE06 without spin–orbit coupling lay 0 to 1.1 eV above the measured optical gap.", "Coordinates of k are in the reciprocal axes of the conventional cell.", "The remaining notes are on the crystal's structure and ground state.", "Where empty 5f levels set the gap, that in r²SCAN can be far narrower than a hybrid functional's, and we haven't tested it against measurement.", "With spin–orbit coupling a gap in r²SCAN is usually too narrow, so it needn't be nearer the real one than the gap without."], "caution": "Some of these results are doubtful; see the notes after them.", "values": {"refractive_index_at_long_wavelengths": 1.99, "electronic_permittivity": 3.95, "refractive_index_at_589_nm": 2.03, "refractive_index_at_589_nm_by_polarisation": {"across c": 2.04, "along c": 2.0}, "birefringence_at_long_wavelengths": 0.044, "birefringence_at_589_nm": 0.048, "abbe_number": 35, "onset_of_direct_absorption_at_1_per_μm_eV": 4.47, "onset_above_band_gap_eV": 0.73, "onset_of_direct_absorption_at_10_per_μm_eV": 4.92, "direct_absorption_at_589_nm_per_μm": 0, "efficiency_of_an_ideal_solar_cell_0.5_μm_thick_by_direct_absorption_percent": 0.1}, "structure": {"cell": {"a": 10.479, "c": 9.994}, "sites": [["La", "18f", 0.0437, 0.2533, 0.6465], ["U", "3a", 0, 0, 0], ["O", "18f", 0.0351, 0.2255, 0.4025], ["O", "18f", 0.0404, 0.1892, 0.8934]], "relaxed_in": "r²SCAN", "starting_structure": "a calculated one from the Materials Project"}, "ground_state": {"method": "r²SCAN", "program": "dft", "energy_above_hull_meV_per_atom": 0, "magnetic_order": "none"}, "notes_on_the_results": {"notes": ["Every transition is moved up by 1.52 eV, which makes the least direct gap 3.76 eV, as in HSE06. That is also its band gap, to within 0.02 eV.", "The transition across r²SCAN's least direct gap, at a point near k = (0.78, −0.49, 0.3), is forbidden or nearly so: its Kane energy 2|p|²/m is under 0.01 eV. No transition at that point up to 3.0 eV higher has a mean Kane energy of 1 eV.", "Direct absorption that is under 1 per μm, but can still matter in a thick piece, begins at the least direct gap of 3.76 eV.", "The polarisations' onsets lie close together: their spread, from where one reaches 1 per μm to where all do, is 0.04 eV.", "Up to 11 eV, the mean ε₂, smoothed, has peaks of 1.7 at 5.4 eV, 5.5 at 7.7 eV and 5.0 at 8.7 eV.", "With an empty 5f shell, the real absorption can begin far under HSE06's gap. UO₃'s begins about 1 eV under it (Wei et al., Chem. Sci. 16, 6744, 2025), and uranyl salts absorb from 2.5 eV (Skrodzki et al., Sci. Rep. 8, 11629, 2018), though our HSE06 gives UO₂F₂ a gap of 5.0 eV. If p, d or f levels of uranium form a band edge, spin–orbit coupling mixes them, which can brighten a weak or forbidden transition, though not one that parity forbids. r²SCAN misplaces the f levels of La and uranium, so the transitions from or to them are unreliable.", "Spin–orbit coupling, which is left out, narrows the least direct gap by 0.13 eV, and may move the onsets by as much."]}, "run_times": {"this_property": ["HSE06 single point with band energies (19 atoms, 54 k-points, bands at 3 k-points): 4.4 min on 16 vCPUs (Intel Xeon).", "r²SCAN single point with independent-particle optics, 2 runs (19 atoms, 4×4×4 k-mesh): 31 s (1 k-point for the optics, 113 empty bands) and 8.9 min (149 empty bands) on 4 vCPUs (AMD EPYC).", "Together these used 1.8 vCPU-hours."]}}